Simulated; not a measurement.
{"formula": "Ba3Sc4O9", "space_group": "R-3", "property": "thermal expansion", "method": {"name": "the quasi-harmonic approximation to first order (Grüneisen's relation), by finite displacements in r²SCAN", "program": "The DFT code for the forces and stresses, with our own scripts for the phonons and their sums", "known_error": "In our test of r²SCAN on 31 insulators without moments, mostly simple and all bonded in three dimensions, the mean coefficient near 300 K was typically 9% from the measured one, and nine in ten were within 20%, while the seven whose axes were compared, all uniaxial, were typically 1 × 10⁻⁶/K off along an axis and 4 at worst, which a crystal that expands more may exceed."}, "notes": ["The phonons are frozen waves at 2 special wavevectors, in supercells of up to 64 atoms, with the crystal pulled and pushed by up to 0.8%.", "The modes and the stiffness are kept as at 0 K, so above 300 K a real crystal's coefficient usually rises further than these do.", "The full quasi-harmonic approximation, which lets the crystal soften as it swells, tends to overshoot in insulators. Here the full approximation takes each frequency as a straight line in the strain. In our test on seven cubic crystals, a fifth to a third of its rise over the first-order value came from that simplification.", "The listed modes are at the volume of 0 K, and their Grüneisen parameters are for pressure from all sides. A single mode's is less sure than a group's, above all at a low frequency.", "Left out are defects, melting and other changes of phase, and any anharmonicity beyond the modes' shift with strain.", "A mean coefficient is over the directions, and at one temperature unless a range is named. The bulk moduli are Reuss's bound. Those at 0 and 300 K are the static lattice's at those temperatures' volumes, so they have only the softening that comes from swelling. The modes are grouped by frequency, and their Grüneisen parameters are weighted by heat capacity. Those, the thermal pressures and any compliances are at the volume of 0 K with zero-point motion, and the mean coefficient is the thermal pressure over three times the modulus there.", "Wavevectors q are in the reciprocal axes of the conventional cell.", "The remaining notes are on the crystal's structure and ground state.", "The gap in r²SCAN is typically 20 to 30% too narrow, by our tests."], "caution": "Some of these results are doubtful; see the notes after them.", "values": {"mean_linear_expansion_at_300_K_1e-6_per_K": 10.4, "expansion_by_axis_at_300_K_1e-6_per_K": {"a": 10.9, "b": 10.9, "c": 9.6}, "thermal_pressure_by_axis_at_300_K_MPa_per_K": {"a": 4.1, "b": 4.1, "c": 3.9}, "compliances_at_0_K_per_TPa": {"S11 + S12": 3.32, "S13": -0.7, "S33": 3.94}, "mean_linear_expansion_by_temperature_1e-6_per_K": {"100 K": 5.7, "200 K": 9.0, "300 K": 10.4, "400 K": 11.2, "500 K": 11.5, "700 K": 11.9, "1000 K": 12.1, "1300 K": 12.2}, "mean_linear_expansion_from_300_to_1000_K_1e-6_per_K": 11.7, "fully_quasi_harmonic_expansion_at_300_K_1e-6_per_K": 11.0, "mean_gruneisen_parameter_at_300_K": 1.71, "mean_frequency_by_third_of_the_modes_cm-1": {"lowest": 115, "middle": 280, "highest": 492}, "gruneisen_parameter_by_third_of_the_modes": {"lowest": 2.3, "middle": 1.3, "highest": 1.4}, "part_of_mean_expansion_by_third_of_the_modes_1e-6_per_K": {"lowest": 5.4, "middle": 2.8, "highest": 2.2}, "thermal_pressure_at_300_K_MPa_per_K": 4.0, "zero_point_swelling_percent_of_volume": 0.7, "volume_at_300_K_Å3_per_atom": 14.59, "density_at_300_K_g_per_cm3": 5.23, "static_bulk_modulus_GPa": 132, "bulk_modulus_at_0_K_GPa": 128, "bulk_modulus_at_300_K_GPa": 126, "heat_capacity_at_constant_pressure_at_300_K_J_per_K_mol_atoms": 20.9, "specific_heat_at_300_K_J_per_g_K": 0.455, "calculated_wavevectors": [{"at": "q = (0, 0, 3/4)", "percent_of_zone": 25.0, "modes_as_cm-1_and_gruneisen_parameter": [[28, 2.3], [28, 2.3], [50, 1.3], [63, 1.8], [82, 2.2], [82, 2.2], [88, 1.6], [104, 2.8], [104, 2.8], [122, 2.9], [122, 2.9], [127, 1.5], [131, 0.6], [152, 2.9], [152, 2.9], [162, 0.7], [177, 0.89], [178, 1.99], [178, 1.99], [218, 2.96], [218, 2.96], [232, 2.4], [283, 0.67], [283, 0.67], [294, 1.42], [306, 0.75], [306, 0.75], [330, 0.89], [330, 0.89], [353, 1.18], [353, 1.18], [366, 0.72], [366, 0.72], [377, 0.77], [377, 0.77], [390, 1.25], [446, 2.3], [446, 2.3], [453, 0.89], [483, 0.46], [484, 2.53], [484, 2.53], [497, 1.96], [497, 1.96], [518, 0.99], [644, 1.33], [681, 1.44], [713, 1.43]]}, {"at": "q = (0, 1/2, 1/4)", "percent_of_zone": 75.0, "modes_as_cm-1_and_gruneisen_parameter": [[44, 5.4], [79, 2.0], [82, 2.3], [83, 2.3], [83, 2.9], [92, 2.5], [97, 2.0], [104, 2.0], [125, 1.9], [128, 1.8], [140, 2.1], [156, 1.5], [165, 1.5], [180, 2.1], [191, 2.95], [214, 1.1], [225, 1.43], [228, 1.65], [231, 1.33], [239, 1.62], [250, 1.23], [260, 1.6], [263, 0.94], [270, 1.21], [286, 0.7], [293, 1.24], [302, 1.12], [306, 1.79], [311, 1.13], [323, 1.2], [339, 1.08], [348, 1.65], [360, 0.99], [378, 1.13], [397, 0.81], [408, 0.74], [435, 0.9], [438, 1.79], [446, 1.22], [472, 1.0], [482, 2.57], [497, 2.14], [498, 1.97], [516, 1.61], [588, 1.46], [607, 1.34], [662, 1.47], [686, 1.45]]}]}, "structure": {"cell": {"a": 5.791, "c": 23.806}, "sites": [["Ba", "3a", 0, 0, 0], ["Ba", "6c", 0, 0, 0.4213], ["Sc", "6c", 0, 0, 0.1577], ["Sc", "6c", 0, 0, 0.2821], ["O", "9e", 0.5, 0, 0], ["O", "18f", 0.011, 0.4824, 0.4438]], "relaxed_in": "r²SCAN", "starting_structure": "a guess, made by putting other elements into another crystal's structure, and relaxing or resizing it with learned potentials"}, "ground_state": {"method": "r²SCAN", "program": "dft", "energy_above_hull_meV_per_atom": 0, "magnetic_order": "none"}, "notes_on_the_results": {"notes": ["As a check, a set that samples the zone more coarsely (one special wavevector, in a supercell of 32 atoms) gives a mean coefficient of 10.5 × 10⁻⁶/K and a mean Grüneisen parameter of 1.72, both at 300 K. Along an axis the two sets' coefficients differ by up to 0.1 × 10⁻⁶/K. Both sets were chosen by the learned potentials PET-OMAD and PET-MAD, which give 15.6 and 11.9 × 10⁻⁶/K for the mean coefficient at 300 K, on structures that the potentials relaxed and DFT didn't.", "In the coarser set of wavevectors, the Grüneisen parameters of the groups of modes differ by up to 0.11, and their mean frequencies by up to 6%.", "No mode at these wavevectors has a negative Grüneisen parameter.", "In DFT the crystal has no imaginary mode at the wavevectors that were calculated for these numbers, near the volume that zero-point motion gives it. It is stable throughout the zone in the learned potentials PET-OMAD and PET-MAD, on structures that the potentials relaxed and DFT didn't. But in the learned potential PET-OMat, which relaxes the structure in place of DFT, the crystal has an imaginary mode of 42i cm⁻¹ at rest or under a slight strain. None of the distortions that DFT tried, which a separate search in learned potentials chose and which were frozen in with nothing relaxed, lowers its energy by as much as 0.3 meV per atom. If it has a very soft mode after all, so few wavevectors miss what that adds.", "In its harmonic spectrum, by frozen waves, a mode at Γ or on the zone's boundary is too soft, beside the calculation's noise, to be sure of its frequency or that it's real."]}, "run_times": {"this_property": ["The learned potential PET-OMAD, relaxation, and quasi-harmonic phonons in supercells (16-atom unit cell): 1.8 min on 4 vCPUs (AMD EPYC).", "The learned potential PET-MAD, relaxation, and quasi-harmonic phonons in supercells (16-atom unit cell): 2.9 min on 4 vCPUs (AMD EPYC).", "The learned potential PET-OMat, relaxation, and quasi-harmonic phonons in supercells (16-atom unit cell): 1.8 min on 4 vCPUs (AMD EPYC).", "The learned potential PET-MAD, search for soft phonons and shears in small supercells, with nothing relaxed (16-atom unit cell, 4 irreducible q-points): 43 s on 4 vCPUs (AMD EPYC).", "The learned potential PET-OMat, search for soft phonons and shears in small supercells, with nothing relaxed (16-atom unit cell, 4 irreducible q-points): 28 s on 4 vCPUs (AMD EPYC).", "r²SCAN single point, 229 runs: from 7 s (32 atoms, 98 k-points) to 86 s (64 atoms, 16 k-points) on 16 vCPUs, summing to 86 min.", "r²SCAN single point, 23 runs (16 atoms): from 18 s to 31 s (both of those: 108 k-points) on 4 vCPUs (Intel Xeon), summing to 9.6 min.", "Together these used 24 vCPU-hours."]}}